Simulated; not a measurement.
{"formula": "CoSO4", "space_group": "Pnma", "property": "electric field gradients and quadrupole couplings", "method": {"name": "r²SCAN+U (U = 2.3 eV on Co)", "program": "dft", "known_error": "In our tests on 74 crystals, none a known magnet or with a U, 83 quadrupole couplings lay typically 10% from the measured ones, but small ones can be far off, and in four salts with nearly degenerate d orbitals Fe's Mössbauer splittings were mostly 1.6 to 3 times too large."}, "notes": ["The gradients are for atoms at rest. Vzz is the tensor's principal value of largest size. A coupling is the size of eQVzz/h, for the isotope's tabulated quadrupole moment Q (Stone, IAEA, INDC(NDS)-0833, 2021). A site's number counts its element's sites in the structure's order.", "The gradients are those of the magnetic state, whose order, uneven filling of the orbitals or slight distortion can give a site a gradient or an asymmetry that the structure's symmetry forbids. Where it makes a site's atoms differ, the largest is given. An NQR line leaves out the hyperfine field of that order, which would split it.", "The remaining notes are on the crystal's structure and ground state.", "In our tests on oxides, the gap in r²SCAN with a U missed measured ones by 0.5 eV on average, and was about as often too wide as too narrow.", "r²SCAN+U can choose the wrong magnetic order, or give one to a crystal that really has none."], "caution": "Some of these results are doubtful; see the notes after them.", "structure": {"cell": {"a": 8.636, "b": 6.693, "c": 4.746}, "sites": [["Co", "4a", 0, 0, 0], ["S", "4c", 0.1792, 0.25, 0.4783], ["O", "4c", 0.1259, 0.25, 0.776], ["O", "4c", 0.3534, 0.25, 0.462], ["O", "8d", 0.126, 0.0665, 0.3409]], "relaxed_in": "r²SCAN+U (U = 2.3 eV on Co)", "starting_structure": "a measured one from the Crystallography Open Database"}, "values": {"sites": {"Co": {"Vzz_1e21_V_per_m2": 7.85, "asymmetry": 0.84, "Vzz_axis": "at 70° to its shortest bond (to O)", "isotope": "59Co", "quadrupole_coupling_size_MHz": 79.7, "highest_NQR_line_MHz": 15.8}, "S": {"Vzz_1e21_V_per_m2": 0.99, "asymmetry": 0.8, "isotope": "33S", "quadrupole_coupling_size_MHz": 1.66, "highest_NQR_line_MHz": 0.913}, "O1": {"Vzz_1e21_V_per_m2": 14.3, "asymmetry": 0.28, "isotope": "17O", "quadrupole_coupling_size_MHz": 8.83, "highest_NQR_line_MHz": 2.61}, "O2": {"Vzz_1e21_V_per_m2": 14.4, "asymmetry": 0.41, "isotope": "17O", "quadrupole_coupling_size_MHz": 8.94, "highest_NQR_line_MHz": 2.6}, "O3": {"Vzz_1e21_V_per_m2": 13.9, "asymmetry": 0.22, "isotope": "17O", "quadrupole_coupling_size_MHz": 8.63, "highest_NQR_line_MHz": 2.57}}}, "ground_state": {"method": "r²SCAN+U", "program": "dft", "energy_above_hull_meV_per_atom": 0, "magnetic_order": "antiferromagnetic"}, "notes_on_the_results": {"notes": ["By Löwdin's projections, Co's d orbitals hold 7.19 electrons, and dxy + dx²−y² − (dxz + dyz)/2 − dz² is +0.17, with z along the axis of Vzz. These counts move charge from anions to cations, so they compare only between sites with like neighbours, and to about 0.03 electron. A positive imbalance makes Vzz more positive, but uneven p orbitals, which aren't counted, often outweigh it.", "Where the asymmetry is near 1, Vzz's sign and axis say little.", "The remaining notes are on the crystal's structure and ground state.", "The electrons with a U may settle in several states, and this is the lowest that a search found in this cell."]}, "run_times": {"this_property": ["r²SCAN+U single point with electric field gradients (24 atoms, 144 k-points, spin-polarised): 26 s on 16 vCPUs (AMD EPYC).", "r²SCAN+U single point (24 atoms, 144 k-points, spin-polarised): 24 s on 16 vCPUs (AMD EPYC).", "Together these used 13 vCPU-minutes."]}}